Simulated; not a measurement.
{"formula": "EuPdZn", "space_group": "Pnma", "property": "magnetic ordering temperature, exchange couplings and magnons", "method": {"name": "r²SCAN+U (U = 5.4 eV on Eu) linear response, with a classical Monte Carlo", "program": "The DFT code and UppASD 6.0.2"}, "notes": ["These values belong to the calculated collinear order, which may well not be the real one, and another order would have others.", "The spins are turned slightly, with all the electrons free to relax, and the energy is mapped on E = −Σ J e·e over pairs of unit vectors, so a positive J favours parallel spins.", "The model leaves out anisotropy, which can hold a collinear order against a small gain.", "The Curie–Weiss temperature is much rougher than an ordering temperature, and can have the wrong sign where couplings compete.", "A coupling's neighbours are the number of such pairs that an atom of its first site has, on average.", "The remaining notes are on the crystal's structure and ground state.", "r²SCAN puts Eu's filled 4f levels too high, which narrows the gap of a compound of divalent Eu or closes it, and its volume can be 5% too small.", "r²SCAN can choose the wrong magnetic order in a metal."], "caution": "Some of these results are doubtful; see the notes after them.", "values": {"curie_temperature_K": null, "mean_field_temperature_K": null, "curie_weiss_temperature_K": 18, "model_keeps_the_order": false, "magnon_bandwidth_meV": null, "mean_spins_with_what_they_induce_μB": {"Eu": 7.17}, "chief_couplings": [{"pair": "Eu–Eu", "distance_Å": 3.72, "neighbours": 2, "J_meV": 1.26}, {"pair": "Eu–Eu", "distance_Å": 3.77, "neighbours": 2, "J_meV": 2.45}, {"pair": "Eu–Eu", "distance_Å": 4.48, "neighbours": 2, "J_meV": -1.01}, {"pair": "Eu–Eu", "distance_Å": 5.23, "neighbours": 2, "J_meV": -0.54}, {"pair": "Eu–Eu", "distance_Å": 5.82, "neighbours": 4, "J_meV": 0.27}, {"pair": "Eu–Eu", "distance_Å": 5.87, "neighbours": 4, "J_meV": 0.33}, {"pair": "Eu–Eu", "distance_Å": 8.21, "neighbours": 2, "J_meV": 0.37}]}, "structure": {"cell": {"a": 7.238, "b": 4.476, "c": 7.76}, "sites": [["Eu", "4c", 0.0123, 0.25, 0.1955], ["Pd", "4c", 0.296, 0.25, 0.9015], ["Zn", "4c", 0.1694, 0.25, 0.5787]], "relaxed_in": "r²SCAN", "starting_structure": "a calculated one from the Materials Project"}, "ground_state": {"method": "r²SCAN", "program": "dft", "energy_above_hull_meV_per_atom": 0, "magnetic_order": "ferromagnetic"}, "notes_on_the_results": {"notes": ["Europium's couplings are weak, so they can be sensitive to the PAW data, to the U, and to the orbitals on which that acts, which here are orthogonalised pseudo-atomic ones.", "In this calculation it is a metal.", "All of one atom's couplings add up to: Eu +4.74 meV. The model fades them out between 12 and 24 Å, and each sum is of the faded ones, though the chief couplings are given whole. Couplings that aren't listed change these sums markedly.", "Cooled in UppASD, the model ends in a spiral with a period of about 17 Å, 1.6 meV per spin below this order. That gain is 41.0% of the cooled state's energy. In that state the Eu–Eu pairs at 4.48 Å that are parallel in this order have a mean cosine of −0.10, and the Eu–Eu pairs at 8.48 Å that are parallel in this order have a mean cosine of −0.81.", "In a classical Monte Carlo (UppASD) the cooled state orders at 19 K, against 31 K in mean field. Since that state isn't the collinear order that was calculated, neither of its temperatures is given as a value. Couplings from small turns may not hold so far from the calculated order, so they suggest only that turning some spins would lower it.", "The response is on a k-mesh of 432 points, with a smearing of 0.1 eV.", "A metal's distant couplings converge slowly. In our test on 142 metals of up to 16 atoms, by the force theorem, a k-mesh 1.5 times as fine, with the couplings faded out by 36 Å, changed the mean-field temperature by a median 1%. It changed those stiffnesses and magnon speeds that we would give as values by a median 3%, and one in ten by over 14%, and it reversed the order's stability against small turns in 9 of the metals.", "The remaining notes are on the crystal's structure and ground state.", "Learned potentials relaxed some other structures of this formula and put them higher, and DFT didn't calculate them, so one may still be lower."]}, "run_times": {"this_property": ["r²SCAN+U single point (12 atoms, 60 k-points, spin-polarised, light settings): 20 s on 4 vCPUs (AMD EPYC).", "r²SCAN+U single point with exchange couplings (12 atoms, 432 k-points, spin-polarised): 38 min on 16 vCPUs (Intel Xeon).", "UppASD, classical Heisenberg Monte Carlo temperature scan with the model's ground state (4 spins and 1,824 couplings per cell, supercells of some thousands of spins): 15 min on 2 vCPUs (AMD EPYC).", "Together these used 11 vCPU-hours."]}}